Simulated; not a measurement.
{"formula": "CaZrO3", "space_group": "Pnma", "property": "a calculation that gave no result", "of": {"calculation": "a search for hops in a learned potential", "settings": {"ion": "O", "by": "interstitial"}}, "method": {"name": "a search for hops in a learned potential, for the crystal as relaxed in r²SCAN", "program": "UPET 0.3.1, and the DFT code"}, "notes": ["The remaining notes are on the crystal's structure and ground state.", "The gap in r²SCAN is typically 20 to 30% too narrow, by our tests."], "caution": "Some of these results are doubtful; see the notes after them.", "structure": {"cell": {"a": 5.77, "b": 8.013, "c": 5.579}, "sites": [["Ca", "4c", 0.0516, 0.25, 0.4861], ["Zr", "4a", 0, 0, 0], ["O", "4c", 0.4583, 0.25, 0.6079], ["O", "8d", 0.2002, 0.5573, 0.6976]], "relaxed_in": "r²SCAN", "starting_structure": "a measured one from the Crystallography Open Database"}, "ground_state": {"method": "r²SCAN", "program": "dft", "energy_above_hull_meV_per_atom": 0, "magnetic_order": "none"}, "notes_on_the_results": {"notes": ["No barrier is given for interstitial O, since the search in the learned potential failed to reach the saddle of a hop that may decide the barrier, and a second search, in PET-OMat, gave no sound path either. So DFT had no sound path to calculate. The search ran in the learned potential PET-MAD, in a supercell of 80 atoms that repeats every 11.2 Å, with the crystal's lattice held. The interstitial and its saddles were then relaxed again in a cell of 320 atoms (16.1 Å), whose energies are given. The potential has no notion of charge. The interstitial can rest in several forms. Form A is at (0.10, 0.25, 0.98), with 2 Zr at 2.15 Å and 1 O at 1.47 Å. Form B, which is 0.05 eV higher, is at (0.20, 0.04, 0.30), with 2 Zr at 2.15 Å and 1 O at 1.46 Å. Form C, which is 0.15 eV higher, is at (0.21, 0.05, 0.71), with 2 Zr at 2.14 Å and 1 O at 1.46 Å. Form D, which is 0.22 eV higher, is at (0.40, 0.25, 0.46), with 2 Zr at 2.17 Å and 1 O at 1.46 Å. Energies are counted from the interstitial's lowest form. The interstitial's lowest hops are one from form B to form C, in which 2 atoms move together, by 0.83 and 0.83 Å, with its saddle at 0.43 eV; one from form C to form C, in which 2 atoms move together, by 2.99 and 0.83 Å, at 0.80 eV; one from form A to form D, in which 2 atoms move together, by 2.94 and 0.91 Å, at 0.82 eV; one from form C to form D, in which 2 atoms move together, by 2.24 and 0.91 Å, at 0.87 eV in the smaller cell; one from form B to form C, in which 2 atoms move together, by 2.35 and 0.83 Å, at 0.87 eV in the smaller cell. A saddle that is given only for the smaller cell couldn't be followed into the larger. Of 40 candidate hops, 15 were followed to a saddle. As the potential relaxes them, without DFT, the hops that it followed to a saddle cross the crystal along a at 0.80 eV, which fails a check and may be far off. That figure doesn't count as a value. Halfway along, and roughly relaxed by the potential in the smaller cell, one hop whose saddle wasn't reached lies at 0.35 eV. The search broke down there, so that is no result. Its band had its highest image at 12.42 eV when given up, which is no result either. The search was then repeated with PET-OMat as the potential. As the potential relaxes them, without DFT, the hops that it followed to a saddle cross the crystal along a at 0.35 eV, which fails a check and may be far off. That figure doesn't count as a value. Halfway along, and roughly relaxed by the potential in the smaller cell, 2 hops whose saddles weren't reached lie at 0.52 eV and 0.57 eV. The search broke down there, so that is no result. One of their bands had its highest image at 14.39 eV when given up, which is no result either. Every barrier, place, length and energy here, but the perfect crystal's, comes from structures that the learned potential relaxed and DFT didn't. Fixed settings of the search for hops, unless a run says otherwise: BFGS relaxes the defect's forms to 0.015 eV/Å or for 150 steps, whichever comes first. A band starts with 5 to 9 images between its ends, and has springs of 1 eV/Å² and the improved tangent. FIRE moves it to 0.3 eV/Å or for 25 steps, and then, with its top image climbing and looser limits for the others, to 0.04 eV/Å or for 80 steps. A band that passes a resting place is split there. A top image that hasn't settled is then moved on its own, by BFGS. A hop is given up if its ends relax to other places, if over 0.12 eV/Å is left on its top image, or if an atom jumps over 2.2 Å between images. In a larger cell BFGS relaxes each form and saddle to 0.01 eV/Å or for 110 steps, with a saddle kept from moving along its band. Any band still running 120 minutes into the search is stopped, and so is any relaxation at 180 minutes. Within one search, any second potential only recalculates the energies, with no atom moved, and its figures aren't given here.", "In hindsight, the atoms don't move in step in the hop whose moves are 2.94 and 0.91 Å, though they're said to move together. At the top of its path, at least one of them has under a third of the fastest one's pace, for the length of its move.", "The remaining notes are on the crystal's structure and ground state.", "Learned potentials relaxed some other structures of this formula and put them higher, and DFT didn't calculate them, so one may still be lower."]}, "run_times": {"this_calculation": ["The learned potential PET-MAD, relaxations and nudged elastic bands for an interstitial's hops (81 atoms, at least 15 paths, minima and saddles relaxed again with 321 atoms): 1.8 h on 16 vCPUs (Intel Xeon).", "The learned potential PET-OMat, relaxations and nudged elastic bands for an interstitial's hops (81 atoms, at least 25 paths, minima and saddles relaxed again with 321 atoms): 86 min on 16 vCPUs (Intel Xeon).", "Together these used 51 vCPU-hours."]}}